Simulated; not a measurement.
{"formula": "TiVO4", "space_group": "Cm", "property": "band gap", "method": {"name": "HSE06, without phonons or spin–orbit coupling", "program": "dft", "known_error": "In our tests on seven magnetic oxides of Ti or V, HSE06's gap was 0.9 to 2.2 eV wider than the measured one."}, "notes": ["The least direct gap is taken within one spin.", "HSE06's band edges were sought on its k-mesh, at points where the ground state's bands lie at or near their edges, and where its own levels pointed to a narrower gap. So a place that symmetry doesn't fix is usually taken from those bands, and is only rough.", "Excitations within a partly filled d shell can absorb light far below this gap.", "Coordinates of k are in the reciprocal axes of the conventional cell.", "The remaining notes are on the crystal's structure and ground state.", "r²SCAN+U can choose the wrong magnetic order, or give one to a crystal that really has none.", "A U can give moments to a compound with one d electron that really has none, as it does the metal SrVO₃, and VO₂, whose ions really pair."], "values": {"band_gap_eV": 2.5, "gap_type": "indirect", "valence_top_at": "near k = (0, 0.5, 0.5)", "conduction_bottom_at": "near k = (1, 0.21, 0)", "least_direct_gap_eV": 2.81, "least_direct_gap_at": "near k = (1, 0.21, 0)", "sizes_of_the_largest_moments_within_atomic_spheres_μB": {"V": 0.75}}, "structure": {"cell": {"a": 10.226, "b": 3.829, "c": 3.694, "beta": 110.49}, "sites": [["Ti", "2a", 0, 0, 0], ["V", "2a", 0.263, 0, 0.7097], ["O", "2a", 0.0526, 0, 0.5463], ["O", "2a", 0.223, 0, 0.214], ["O", "2a", 0.4612, 0, 0.9515], ["O", "2a", 0.8012, 0, 0.7953]], "relaxed_in": "r²SCAN+U (U = 1.4 eV on Ti and 1 eV on V)", "starting_structure": "a calculated one from the Materials Project"}, "ground_state": {"method": "r²SCAN+U", "program": "dft", "energy_above_hull_meV_per_atom": 25, "band_gap_eV": 0.95, "magnetic_order": "ferromagnetic"}, "notes_on_the_results": {"notes": ["Both edges belong to the majority spin.", "The remaining notes are on the crystal's structure and ground state.", "Another structure of this formula, one from Alexandria in space group C2/m, lies 23 meV per atom below the crystal."]}, "run_times": {"this_property": ["HSE06 single point with band energies (6 atoms, 108 k-points, bands at 5 k-points, spin-polarised): 19 s on 16 vCPUs (AMD EPYC)."]}}